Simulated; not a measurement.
{"formula": "Ta2VRh5", "space_group": "Pbam", "property": "relaxed structure and formation energy", "method": {"name": "r²SCAN", "program": "dft", "known_error": "On magnetic metals in our tests, it missed measured formation enthalpies by 0.08 eV per atom and volumes by 2% on average. Its competing phases and elements may have used any of our builds. Put on one zero, their energies agreed within 0.13 meV per atom in nine of ten, but about one magnetic run in fifty ended in another state."}, "notes": ["A learned potential took the relaxation's first steps, and DFT finished it. No distortion of lower symmetry was looked for, except any that an order of spins or orbitals brings, so the crystal may be unstable against one.", "The values with spin–orbit coupling rest on a further run, with no atom moved and the spins started along c. All the others leave it out.", "The hull is built from a list of measured and predicted phases of these elements, in the same method. Most of those were relaxed by a learned potential and then loosely by DFT, which in a few left the potential's cell as it was.", "In our tests the cohesive energies of 22 transition metals missed by 0.4 eV per atom on average, and a compound carries its elements' errors in proportion.", "The states at the Fermi level are averaged over about 0.1 eV.", "A label such as Rh1 counts that element's sites, in the structure's order.", "The formation energy is relative to bcc Ta, bcc V and fcc Rh.", "Our list of phases has no other structure of this formula, so none was compared.", "r²SCAN can give a metal moments that are too large, or that the real one lacks, and can choose the wrong order."], "structure": {"cell": {"a": 5.478, "b": 10.918, "c": 3.909}, "sites": [["Ta", "4g", 0.2126, 0.365, 0], ["V", "2b", 0, 0, 0.5], ["Rh", "2d", 0, 0.5, 0.5], ["Rh", "4g", 0.2219, 0.116, 0], ["Rh", "4h", 0.0347, 0.7539, 0.5]], "relaxed_in": "r²SCAN", "before_relaxation": {"source": "a calculated one from the Alexandria database", "space_group": "Pbam", "cell": {"a": 5.506, "b": 10.971, "c": 3.958}, "sites": [["Ta", "4g", 0.2152, 0.3659, 0], ["V", "2b", 0, 0, 0.5], ["Rh", "2d", 0, 0.5, 0.5], ["Rh", "4g", 0.2227, 0.1156, 0], ["Rh", "4h", 0.0333, 0.7548, 0.5]]}}, "values": {"formation_energy_eV_per_atom": -0.58, "energy_above_hull_meV_per_atom": 13, "cohesive_energy_eV_per_atom": 6.55, "band_gap_eV": 0.0, "states_at_fermi_level_per_eV_per_atom": 0.47, "unenhanced_sommerfeld_coefficient_mJ_per_K2_per_mol_of_atoms": 1.11, "density_g_per_cm3": 13.17, "volume_Å3_per_atom": 14.61, "magnetic_order": "antiferromagnetic", "kind_of_order_is_decided_in_this_method": true, "net_moment_μB_per_formula_unit": 0.0, "formation_energy_with_spin_orbit_eV_per_atom": -0.582, "band_gap_with_spin_orbit_eV": 0.0, "states_at_fermi_level_with_spin_orbit_per_eV_per_atom": 0.47, "dimensions_of_bonding": 3, "is_polar": false, "nearest_neighbours_Å": {"V–Rh": 2.63, "Ta–Rh": 2.68}, "neighbours": {"Ta": "10 Rh at 2.68 to 2.80 Å and 2 V at 2.91 Å [cuboctahedron]", "V": "8 Rh (4 at 2.63, 2 at 2.69 and 2 at 2.74 Å) and 4 Ta at 2.91 Å [cuboctahedron]", "Rh1": "4 Ta at 2.71 Å, 2 V at 2.74 Å and 6 Rh at 2.78 Å [cuboctahedron]", "Rh2": "2 V at 2.63 Å, 4 Ta at 2.70 to 2.80 Å and 6 Rh (2 at 2.78 and 4 at 2.80 Å) [cuboctahedron]", "Rh3": "4 Ta (2 at 2.68 and 2 at 2.71 Å), 1 V at 2.69 Å and 7 Rh (2 at 2.74, 1 at 2.78 and 4 at 2.80 Å) [cuboctahedron]"}, "shortest_distances_of_other_pairs_Å": {"Ta–Ta": 3.72, "V–V": 3.91}, "lowest_mixture_of_other_formulas": [{"formula": "TaRh2", "space_group": "I4_1/amd", "share_of_atoms": 0.5, "formation_energy_eV_per_atom": -0.633, "structure_is_from": "our own calculations"}, {"formula": "TaRh3", "space_group": "Pm-3m", "share_of_atoms": 0.333, "formation_energy_eV_per_atom": -0.649, "structure_is_from": "the Materials Project"}, {"formula": "V3Rh", "space_group": "Pm-3n", "share_of_atoms": 0.167, "formation_energy_eV_per_atom": -0.365, "structure_is_from": "the Materials Project"}], "energy_above_that_mixture_meV_per_atom": 13}, "run_times": {"relaxation_and_ground_state": ["The learned potential PET-OMat, first guess at the structure, which DFT may not use (16 atoms): 8 s on 4 vCPUs (Intel Xeon).", "r²SCAN single point, 2 runs (16 atoms): 28 s (180 k-points, light settings) and 46 s (48 k-points, spin-polarised) on 4 vCPUs (Intel Xeon).", "r²SCAN single point, 15 runs (spin-polarised): from 10 s (16 atoms, 210 k-points, light settings) to 3.4 min (32 atoms, 240 k-points) on 16 vCPUs (Intel Xeon), summing to 14 min.", "r²SCAN relaxation, 4 runs (spin-polarised): from 33 s (16 atoms, 180 k-points, 4 steps) to 4.4 min (32 atoms, 96 k-points, 6 steps) on 16 vCPUs (Intel Xeon), summing to 8.2 min.", "r²SCAN single point with band energies (32 atoms, 240 k-points, bands at 108 k-points, spin-polarised): 5.2 min on 16 vCPUs (Intel Xeon).", "r²SCAN single point with density of states (32 atoms, 54 k-points, 432-point k-mesh for the density of states, spin-polarised): 1.7 min on 16 vCPUs (Intel Xeon).", "r²SCAN+SOC single point with density of states (32 atoms, 54 k-points, 432-point k-mesh for the density of states): 12 min on 16 vCPUs (Intel Xeon).", "Together these used 11 vCPU-hours."]}}